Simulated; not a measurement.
{"formula": "HfZrO4", "space_group": "P2_1", "property": "a dopant's or impurity's charge states, levels and formation energy", "of": {"defect": "interstitial Si"}, "series": ["Guests between the atoms in HfZrO4 (P2_1)", "Si between the atoms in different crystals"], "results": {"r²SCAN": {"method": {"name": "r²SCAN supercell at one k-point, searched from several starting structures in PBEsol, with more supplied afterwards, corrected for its size, and set against HSE06's band edges, with the energies of the states that are stable or nearly so from a larger supercell of 192 atoms", "program": "VASP 6.6.1 for the supercells and the alignment of the band edges, and our DFT code for the host's permittivities, gap in HSE06 and competing phases, with our own scripts for the search, the relaxations and the size correction", "known_error": "As it's run here, against 10 measured levels of interstitials (all in Si or Ge), this method was 0.08 eV off on average, or 7% of the gap (18% at worst), where guessing mid-gap is 27% off. Any that it didn't find in the gap (2) count as at its edge. That passed our mark. The tests of the method as it's run here weren't blind: the calculation, and our rules for which values count, were refined after results on those cases had been seen, though nothing was fitted to them. Formation energies were checked only for 8 interstitial 3d metals in Si, and were 0.43 eV (16%) from measured ones on average, and mostly too low.", "formation_energies": "They are VASP's, all lowered by 0.09 eV, which is our DFT code's difference from it on single points at a charge of +4, each with its own elements. That is because VASP's PAW files here are lighter."}, "values": {"host_band_gap_in_HSE06_eV": 5.71, "stable_charges": [4, 2, 0, -4], "further_charges_may_be_stable": true, "transition_levels": [{"charges": "+4/+2", "above_valence_band_eV": 3.85, "below_conduction_band_eV": 1.86}, {"charges": "+2/0", "above_valence_band_eV": 4.21, "below_conduction_band_eV": 1.5}, {"charges": "0/-4", "above_valence_band_eV": 4.6, "below_conduction_band_eV": 1.11}], "formation_energy_with_fermi_level_at_valence_band_top_eV": {"+4": -9.95, "+3": -5.74, "+2": -2.25, "+1": 1.99, "0": 6.17, "-1": 11.14, "-2": 15.77, "-3": 20.3, "-4": 24.57}, "formation_energy_with_fermi_level_in_mid_gap_eV": 1.46, "growth_for_these_energies": {"favours_the_defect": "most", "chemical_potentials_from_elements_at_0_K_eV": {"Si": -0.02}, "in_equilibrium_with": ["the phases into which the crystal would decompose, in its place", "solid ZrSi from the Materials Project", "solid ZrSiO₄ from the Materials Project", "solid ZrO₂ from the Materials Project"]}, "capture_of_a_carrier": {"charge_before": 2, "captures": "hole", "zero_phonon_line_eV": 3.49, "relaxation_energy_eV": 1.33, "mean_phonon_energy_meV": null, "huang_rhys_factor": null, "classical_barrier_to_nonradiative_capture_eV": null, "emission_peak_if_radiative_eV": 2.16, "emission_width_at_300_K_eV": null}}, "bader_charges": {"method": "Bader's partition of r²SCAN's density in our DFT code, on VASP's structures and spins, in units of e. They are usually much smaller than formal charges.", "by_the_cell's_charge": {"+4": {"guest": 3.32, "nearest_neighbours": [{"element": "O", "count": 6, "mean_charge": -1.48, "in_the_perfect_crystal": -1.36}]}, "+2": {"guest": 2.21, "nearest_neighbours": [{"element": "O", "count": 5, "mean_charge": -1.49, "in_the_perfect_crystal": -1.36}]}, "0": {"guest": 1.03, "nearest_neighbours": [{"element": "O", "count": 2, "mean_charge": -1.54, "in_the_perfect_crystal": -1.35}]}, "−4": {"guest": -1.4, "nearest_neighbours": [{"element": "Hf", "count": 3, "mean_charge": 2.45, "in_the_perfect_crystal": 2.74}, {"element": "Zr", "count": 2, "mean_charge": 2.47, "in_the_perfect_crystal": 2.69}, {"element": "O", "count": 4, "mean_charge": -1.35, "in_the_perfect_crystal": -1.36}]}}}, "second_code": {"method": "Our DFT code repeated the stable states in r²SCAN as single points on VASP's structures and spins, with its own PAW files and its own energies of the elements. It then searched each for a lower electronic state, with the spin free and the atoms held. The structures, the band edges, any change in a larger supercell and any hydrogen-like estimate are taken from the first calculation, so those aren't checked.", "levels_above_valence_band": {"(+4/+2)": {"VASP_eV": 3.85, "dft_eV": 3.87, "difference_as_percent_of_the_gap": 0.4}, "(+2/0)": {"VASP_eV": 4.21, "dft_eV": 4.23, "difference_as_percent_of_the_gap": 0.3}, "(0/−4)": {"VASP_eV": 4.6, "dft_eV": 4.6, "difference_as_percent_of_the_gap": 0.0}}, "formation_energy_from_the_elements_in_mid_gap": {"VASP_eV": 1.53, "dft_eV": 1.45, "difference_as_percent": -5.6}, "search_by_charge": {"+4": "It found no state more than 0.05 eV lower.", "+2": "It found no state more than 0.05 eV lower.", "0": "It found no state more than 0.05 eV lower.", "−4": "It found no state more than 0.05 eV lower."}}, "g0w0": {"method": "Our DFT code ran G₀W₀ from r²SCAN, without spin–orbit coupling, on the host's own cell, with a k-mesh of 3×3×3, and on the defect's closed shells, with the supercell's 96 sites and one k-point. A closed shell's quasiparticle gives the level with the atoms held, and our own code corrects that for the cell's size, taking its charge as a point. VASP's energy of the relaxation that follows is added where an electron leaves, and subtracted where one arrives. A level that takes several electrons at once is the mean of its steps. These levels weren't converged in the cell's size or checked against measurements, and a d or f level can depend strongly on the functional from which G₀W₀ starts.", "host's_gap_eV": 6.01, "levels": {"(+2/0)": {"r²SCAN's_level_as_percent_of_HSE06's_gap": 74, "G₀W₀'s_level_above_its_valence_band_eV": 4.42, "as_percent_of_its_gap": 73, "steps": [{"from_charge": 2, "to_charge": 1, "G₀W₀'s_level_with_the_atoms_held_eV": 5.61, "r²SCAN's_relaxation_energy_in_the_first_supercell_eV": 0.95, "change_in_a_larger_supercell_eV": -0.06}, {"from_charge": 0, "to_charge": 1, "G₀W₀'s_level_with_the_atoms_held_eV": 2.84, "r²SCAN's_relaxation_energy_in_the_first_supercell_eV": 1.46, "change_in_a_larger_supercell_eV": -0.06}]}, "(0/−4)": {"r²SCAN's_level_as_percent_of_HSE06's_gap": 81, "G₀W₀'s_level_above_its_valence_band_eV": 4.81, "as_percent_of_its_gap": 80, "steps": [{"from_charge": 0, "to_charge": -1, "G₀W₀'s_level_with_the_atoms_held_eV": 5.72, "r²SCAN's_relaxation_energy_in_the_first_supercell_eV": 0.47, "change_in_a_larger_supercell_eV": -0.02}, {"from_charge": -2, "to_charge": -1, "G₀W₀'s_level_with_the_atoms_held_eV": 3.15, "r²SCAN's_relaxation_energy_in_the_first_supercell_eV": 1.68, "change_in_a_larger_supercell_eV": -0.11}, {"from_charge": -2, "to_charge": -3, "G₀W₀'s_level_with_the_atoms_held_eV": 6.11, "r²SCAN's_relaxation_energy_in_the_first_supercell_eV": 1.13, "change_in_a_larger_supercell_eV": -0.07}, {"from_charge": -4, "to_charge": -3, "G₀W₀'s_level_with_the_atoms_held_eV": 3.68, "r²SCAN's_relaxation_energy_in_the_first_supercell_eV": 0.84, "change_in_a_larger_supercell_eV": -0.14}]}}}}, "HSE06": {"method": {"name": "HSE06 supercell at one k-point, with the atoms relaxed from where r²SCAN left them after a search in PBEsol, and from the structures that were supplied afterwards, and corrected for its size, with r²SCAN's changes of energy in a larger supercell of 192 atoms", "program": "Our DFT code, after the semilocal runs in VASP 6.6.1, with our own scripts for the search, the relaxations and the size correction", "known_error": "As it's run here, against 9 measured levels of interstitials (all in Si or Ge), this method was 0.13 eV off on average, or 12% of the gap (28% at worst), where guessing mid-gap is 26% off. Any that it didn't find in the gap (2) count as at its edge. That missed our pass mark, since it lacked over a fifth of the levels. It gave no value for 1 more. The tests of the method as it's run here weren't blind: the calculation, and our rules for which values count, were refined after results on those cases had been seen, though nothing was fitted to them."}, "values": {"host_band_gap_eV": 5.74, "stable_charges": [4, 2, 0, -4], "further_charges_may_be_stable": true, "transition_levels": [{"charges": "+4/+2", "above_valence_band_eV": 4.03, "below_conduction_band_eV": 1.71}, {"charges": "+2/0", "above_valence_band_eV": 4.31, "below_conduction_band_eV": 1.42}, {"charges": "0/-4", "above_valence_band_eV": 4.69, "below_conduction_band_eV": 1.05}]}, "second_code": {"method": "For a random sample, VASP repeated this study in HSE06 with its own PAW files, from the same structures of r²SCAN's and those that were supplied, which it relaxed. It shares the host's gap, the step from the supercell's k-point to the valence-band top, the permittivity and r²SCAN's changes in a larger supercell. It tried only the spins that those structures had, and made no search for a lower state.", "levels_above_valence_band": {"(+4/+2)": {"dft_eV": 4.03, "VASP_eV": 4.0, "difference_as_percent_of_the_gap": -0.5}, "(+2/0)": {"dft_eV": 4.32, "VASP_eV": 4.32, "difference_as_percent_of_the_gap": 0.1}, "(0/−4)": {"dft_eV": 4.69, "VASP_eV": 4.68, "difference_as_percent_of_the_gap": -0.2}}, "formation_energy_from_the_elements_in_mid_gap": {"dft_eV": 0.99, "VASP_eV": 1.01, "difference_as_percent": 1.4}}}, "DD-RSH-CAM": {"method": {"name": "DD-RSH-CAM supercell at one k-point, with the atoms relaxed from where r²SCAN left them after a search in PBEsol, and from the structures that were supplied afterwards, and corrected for its size, with r²SCAN's changes of energy in a larger supercell of 192 atoms", "program": "Our DFT code, after the semilocal runs in VASP 6.6.1, with our own scripts for the search, the relaxations and the size correction", "known_error": "As it's run here, against 9 measured levels of interstitials (all in Si or Ge), this method was 0.23 eV off on average, or 20% of the gap (54% at worst), and mostly too high, where guessing mid-gap is 26% off. Any that it didn't find in the gap (2) count as at its edge. That missed our pass mark, since it lacked over a fifth of the levels. It gave no value for 1 more. The tests of the method as it's run here weren't blind: the calculation, and our rules for which values count, were refined after results on those cases had been seen, though nothing was fitted to them."}, "values": {"host_band_gap_eV": 6.72, "stable_charges": [4, 2, 1, 0, -4], "further_charges_may_be_stable": true, "transition_levels": [{"charges": "+4/+2", "above_valence_band_eV": 4.85, "below_conduction_band_eV": 1.87}, {"charges": "+2/+1", "above_valence_band_eV": 4.99, "below_conduction_band_eV": 1.73}, {"charges": "+1/0", "above_valence_band_eV": 5.04, "below_conduction_band_eV": 1.68}, {"charges": "0/-4", "above_valence_band_eV": 5.32, "below_conduction_band_eV": 1.4}]}, "second_code": {"method": "For a random sample, VASP repeated this study in DD-RSH-CAM with its own PAW files, from the same structures of r²SCAN's and those that were supplied, which it relaxed. It shares the host's gap, the step from the supercell's k-point to the valence-band top, the permittivity and r²SCAN's changes in a larger supercell. It tried only the spins that those structures had, and made no search for a lower state.", "levels_above_valence_band": {"(+4/+2)": {"dft_eV": 4.85, "VASP_eV": 4.79, "difference_as_percent_of_the_gap": -1.0}, "(+2/+1)": {"dft_eV": 4.99, "VASP_eV": 5.0, "difference_as_percent_of_the_gap": 0.1}, "(+1/0)": {"dft_eV": 5.04, "VASP_eV": 5.0, "difference_as_percent_of_the_gap": -0.6}, "(0/−4)": {"dft_eV": 5.32, "VASP_eV": 5.26, "difference_as_percent_of_the_gap": -0.9}}}}}, "agreement": "The functionals r²SCAN, HSE06 and DD-RSH-CAM agree that this defect can turn positive (a donor level) or negative (an acceptor level), but not on its charges: in r²SCAN and HSE06 it is stable at a charge of +4, +2, 0 and −4; in DD-RSH-CAM at +4, +2, +1, 0 and −4. A level counts here however deep it is, and needn't dope the crystal. Further charges may be stable in each. Of the levels that can be compared, (+4/+2) differs most: r²SCAN, HSE06 and DD-RSH-CAM put it 67%, 70% and 72% of the way up their gaps, and differ by 5% of the gap. These results aren't independent: they share the structures that were supplied, the hybrids otherwise start from r²SCAN's structures and spins, or from each other's, and try no other charge, and r²SCAN takes HSE06's band edges.", "formation_energy_from_the_elements_in_mid_gap": {"about": "The guest comes from its element at 0 K, and any atom that it replaces returns to its own, so no compound limits their chemical potentials. The Fermi level is in the middle of HSE06's gap, and each method has its own lowest charge there. The elements have r²SCAN's structures and magnetic orders in each method, but for weak moments and moves worth under 0.05 eV, and any change that r²SCAN found in a larger supercell is added in each. Unless it's noted otherwise, the r²SCAN and rev-vdW-DF2 values are VASP's, shifted by our DFT code's difference from it on single points in r²SCAN. The HSE06 value comes from the same code and supercells as its levels, with no dispersion forces. The rev-vdW-DF2 value comes from single points in VASP on r²SCAN's structures and spins, at each charge within 0.5 eV of the lowest in r²SCAN. HSE06's and rev-vdW-DF2's formation energies haven't been checked against measurements.", "r²SCAN": {"program": "VASP, shifted towards our DFT code", "charge": 4, "energy_eV": 1.45}, "HSE06": {"program": "our DFT code", "charge": 4, "energy_eV": 0.99, "by_charge_with_fermi_level_at_valence_band_top_eV": {"+4": -10.48, "+2": -2.42, "0": 6.21, "−4": 24.96}}, "rev-vdW-DF2": {"program": "VASP, shifted towards our DFT code", "charge": 4, "energy_eV": 2.04}, "agreement": {"on_the_sign": "they agree", "spread_eV": 1.05, "spread_as_percent_of_the_mean_size": 70}}, "explaining_quantities": {"about": "These are for the first supercell, and the charges that came out stable, except those whose energy is only an estimate. Each functional relaxes from the last one's structure, and stops once it's predicted to gain under 8 meV more (16 in r²SCAN, after its first step), so distances may be a few hundredths of an Å off its own minimum, or still the last one's. One k-point can split bonds that should be equal, by as much as 6% for a soft centre in a narrow gap, and so a splitting of that size doesn't show a real distortion. A guest's move off its site may be false too. Orbitals are Kohn–Sham ones at the supercell's one k-point, which misses the band edges, and count from that functional's own valence-band top with no correction for the cell's charge, so they aren't transition levels. The nearest atoms needn't all be bonded.", "host_band_edges_on_r²SCAN's_structure_with_the_mean_potentials_aligned": {"r²SCAN": {"valence_band_top_eV": 0.0, "conduction_band_bottom_eV": 4.57}, "HSE06": {"valence_band_top_eV": -0.73, "conduction_band_bottom_eV": 4.98}}, "host_static_permittivity_in_r²SCAN_principal_values": [20.5, 24.6, 25.8], "r²SCAN": {"moments_and_shares": "within VASP's atomic spheres", "by_charge": {"+4": {"nearest_atoms_Å": {"O": [1.75, 1.78, 1.79, 1.79, 1.81, 1.82]}, "largest_move_of_a_host_atom_Å": 0.97, "the_cell's_moment_μB": 0, "highest_filled_orbital": {"eV": -0.03, "percent_on_the_guest": 0}, "lowest_empty_orbital": {"eV": 4.42, "percent_on_the_guest": 0}}, "+2": {"nearest_atoms_Å": {"O": [1.73, 1.82, 1.83, 1.86, 2.0]}, "largest_move_of_a_host_atom_Å": 0.36, "the_cell's_moment_μB": 0, "highest_filled_orbital": {"eV": 2.22, "percent_on_the_guest": 17}, "lowest_empty_orbital": {"eV": 4.46, "percent_on_the_guest": 0}}, "0": {"nearest_atoms_Å": {"O": [1.71, 1.73, 2.18], "Zr": [2.53]}, "largest_move_of_a_host_atom_Å": 0.44, "the_cell's_moment_μB": 0, "highest_filled_orbital": {"eV": 2.53, "percent_on_the_guest": 20}, "lowest_empty_orbital": {"eV": 4.39, "percent_on_the_guest": 2}}, "-4": {"nearest_atoms_Å": {"Hf": [2.39, 2.54, 2.81], "Zr": [2.59, 2.83], "O": [2.69, 2.8, 2.83, 2.87]}, "largest_move_of_a_host_atom_Å": 3.46, "the_cell's_moment_μB": 0, "highest_filled_orbital": {"eV": 2.75, "percent_on_the_guest": 28}, "lowest_empty_orbital": {"eV": 4.42, "percent_on_the_guest": 0}}}}, "HSE06": {"moments_and_shares": "Hirshfeld's and Voronoi's, in our DFT code", "by_charge": {"+4": {"nearest_atoms_Å": {"O": [1.75, 1.77, 1.78, 1.78, 1.8, 1.8]}, "largest_move_of_a_host_atom_Å": 0.96, "the_cell's_moment_μB": 0, "highest_filled_orbital": {"eV": -0.04, "percent_on_the_guest": 0}, "lowest_empty_orbital": {"eV": 5.66, "percent_on_the_guest": 0}}, "+2": {"nearest_atoms_Å": {"O": [1.72, 1.81, 1.82, 1.86, 2.01]}, "largest_move_of_a_host_atom_Å": 0.36, "the_cell's_moment_μB": 0, "highest_filled_orbital": {"eV": 2.63, "percent_on_the_guest": 28}, "lowest_empty_orbital": {"eV": 5.63, "percent_on_the_guest": 1}}, "0": {"nearest_atoms_Å": {"O": [1.71, 1.72, 2.18], "Zr": [2.54]}, "largest_move_of_a_host_atom_Å": 0.44, "the_cell's_moment_μB": 0, "highest_filled_orbital": {"eV": 3.06, "percent_on_the_guest": 28}, "lowest_empty_orbital": {"eV": 5.54, "percent_on_the_guest": 8}}, "-4": {"nearest_atoms_Å": {"Hf": [2.43, 2.53, 2.79, 3.01], "Zr": [2.59, 2.83], "O": [2.67, 2.77, 2.81, 2.9, 3.0, 3.03]}, "largest_move_of_a_host_atom_Å": 3.47, "the_cell's_moment_μB": 0, "highest_filled_orbital": {"eV": 3.25, "percent_on_the_guest": 41}, "lowest_empty_orbital": {"eV": 5.62, "percent_on_the_guest": 2}}}}, "DD-RSH-CAM": {"moments_and_shares": "Hirshfeld's and Voronoi's, in our DFT code", "by_charge": {"+4": {"nearest_atoms_Å": {"O": [1.75, 1.76, 1.76, 1.77, 1.79, 1.79]}, "largest_move_of_a_host_atom_Å": 0.95, "the_cell's_moment_μB": 0, "highest_filled_orbital": {"eV": -0.06, "percent_on_the_guest": 0}, "lowest_empty_orbital": {"eV": 6.69, "percent_on_the_guest": 0}}, "+2": {"nearest_atoms_Å": {"O": [1.7, 1.78, 1.81, 1.83, 2.02]}, "largest_move_of_a_host_atom_Å": 0.38, "the_cell's_moment_μB": 0, "highest_filled_orbital": {"eV": 3.04, "percent_on_the_guest": 28}, "lowest_empty_orbital": {"eV": 6.63, "percent_on_the_guest": 1}}, "+1": {"nearest_atoms_Å": {"O": [1.66, 1.71, 1.71, 2.3]}, "largest_move_of_a_host_atom_Å": 0.42, "the_cell's_moment_μB": 1, "moment_on_the_guest_μB": 0.12, "highest_filled_orbital": {"eV": 4.26, "percent_on_the_guest": 13}, "lowest_empty_orbital": {"eV": 6.48, "percent_on_the_guest": 10}}, "0": {"nearest_atoms_Å": {"O": [1.68, 1.7, 2.21], "Zr": [2.54]}, "largest_move_of_a_host_atom_Å": 0.46, "the_cell's_moment_μB": 0, "highest_filled_orbital": {"eV": 3.44, "percent_on_the_guest": 29}, "lowest_empty_orbital": {"eV": 6.51, "percent_on_the_guest": 8}}, "-4": {"nearest_atoms_Å": {"Hf": [2.42, 2.53, 2.82, 3.01], "Zr": [2.6, 2.84], "O": [2.71, 2.79, 2.83, 2.9, 3.01]}, "largest_move_of_a_host_atom_Å": 3.5, "the_cell's_moment_μB": 0, "highest_filled_orbital": {"eV": 3.5, "percent_on_the_guest": 43}, "lowest_empty_orbital": {"eV": 6.58, "percent_on_the_guest": 2}}}}}, "structure": {"host": {"relaxed_in": "r²SCAN", "relaxed_by": "our DFT code", "cell": {"a": 5.051, "b": 5.078, "c": 5.266, "beta": 90.03}, "sites": [["Hf", "2a", 0.2324, 0, 0.032], ["Zr", "2a", 0.234, 0.501, 0.4687], ["O", "2a", 0.0368, 0.2497, 0.7328], ["O", "2a", 0.0386, 0.7501, 0.7708], ["O", "2a", 0.428, 0.1385, 0.3663], ["O", "2a", 0.4337, 0.6431, 0.1328]], "starting_structure": "an ordered model of a disordered alloy, made by putting other elements into a structure from the Materials Project or the Crystallography Open Database and relaxing it with the learned potential PET-OMat"}, "defect_in_r²SCAN": {"supercell_vectors_Å": [[-0.005, 0.0, 10.532], [10.099, 0.0, 5.265], [-0.002, 10.155, 5.266]], "the_16_nearest_atoms_from_the_guest_by_charge_Å": {"+4": [["O", -0.82, 0.87, 1.28], ["O", 1.14, 1.33, -0.27], ["O", 0.97, -0.81, 1.27], ["O", 1.06, -0.93, -1.1], ["O", -1.14, 0.76, -1.19], ["O", -1.26, -1.31, -0.01], ["Hf", 0.14, 0.04, -2.7], ["Zr", -2.72, 0.18, 0.63], ["Zr", 2.76, 0.17, 0.61], ["Zr", -0.04, -2.74, 0.87], ["Zr", 0.23, 2.83, 0.97], ["O", 1.56, 1.42, 2.24], ["Hf", 0.16, 0.1, 3.15], ["O", -0.9, -1.72, 2.6], ["O", -0.95, -1.69, -2.84], ["O", -1.48, 3.41, 0.0]], "+2": [["O", -0.83, 1.02, -1.12], ["O", -1.12, 0.59, 1.31], ["O", 1.15, 1.28, 0.64], ["O", -1.15, -1.46, 0.09], ["O", 1.33, -1.11, 1.0], ["Hf", 0.55, -2.42, -0.8], ["Hf", -2.61, 0.16, -0.4], ["Zr", 0.46, 0.11, 2.66], ["Hf", 2.76, 0.08, -0.4], ["O", 1.73, 1.42, -1.86], ["Zr", 0.46, 0.04, -2.9], ["Hf", 0.42, 2.83, -0.7], ["O", 2.08, -1.28, -1.84], ["O", -0.5, -1.78, -2.49], ["O", -0.55, -1.73, 2.92], ["O", -1.24, 3.42, 0.26]], "0": [["O", -0.91, 1.04, 1.0], ["O", 0.94, 1.16, -0.88], ["O", 1.27, -1.28, -1.22], ["Zr", -2.53, -0.14, 0.03], ["O", -1.59, 0.7, -1.85], ["Zr", 0.22, -2.57, 0.49], ["Zr", 2.62, -0.12, 0.19], ["O", 1.6, 1.32, 1.71], ["Hf", 0.14, -0.09, -2.68], ["Hf", 0.33, -0.07, 2.73], ["Zr", 0.23, 2.78, 0.51], ["O", -1.7, -2.24, -0.35], ["O", 1.84, -1.42, 1.67], ["O", -0.78, -1.8, 2.22], ["O", -1.45, 3.29, -0.51], ["O", -0.79, -1.91, -3.05]], "-4": [["Hf", -2.3, -0.53, 0.37], ["Hf", 0.78, 2.41, 0.03], ["Zr", 0.81, -0.34, -2.43], ["O", 2.12, 1.23, 1.09], ["O", 2.2, 0.94, -1.45], ["Hf", 0.71, -2.72, -0.11], ["Zr", 0.42, -0.53, 2.75], ["O", 1.82, -1.57, 1.5], ["O", -1.17, -2.54, 0.67], ["O", -1.62, -0.72, 2.4], ["Hf", 3.03, -0.32, 0.19], ["O", 2.27, -1.63, -1.25], ["O", -0.11, -2.33, -1.99], ["O", -0.05, 1.47, 2.88], ["O", -0.93, 3.03, 0.92], ["O", -1.02, 0.22, -3.16]]}}}, "notes": {"on all the methods": ["Charges from +4 to −4 were calculated, in a supercell of 96 atoms whose images lie 10.5 Å apart. There, at one mean-value k-point, away from Γ, VASP relaxed 224 defect structures with PBEsol, and then, with r²SCAN, the best at each charge that the defect held. A relaxation stops, often at its first step in the second functional, once it is predicted to gain under 4 meV more in the first or 8 meV in the second (16 after its first step), and that gain is counted. One that runs out of steps may have up to 50 meV left. The size correction (after Kumagai and Oba) uses a static permittivity of 20 to 26 by axis. Of the structures in PBEsol, 108 began from random places, at charges of +4, +3, +2, +1, 0, −1, −2, −3 and −4, and seven of these came to no usable end. Where PBEsol left other forms near the best there, the lowest few were relaxed in r²SCAN too. Last, 19 in PBEsol began from the best structure of a nearby charge. That stage, with its finds carried to nearby charges, lowered the first supercell's own state by 0.15 eV at −2, 0.24 eV at −3 and 0.66 eV at −4. Since the first supercell's size can decide between close structures, five more of them, at charges of +4 and +2, were relaxed in r²SCAN in a larger one too. No clearly lower state came of that. After all that, two more structures were supplied, since other runs of ours suggested a lower state or a further stable charge. At −3 and −4 there were two that we had reached by relaxations, at this charge or others, from a starting structure with the guest in a host atom's place and that atom beside it. Each was relaxed in r²SCAN in the first supercell and, if it was sound there, in the larger one, which decides. That lowered r²SCAN's own state by 0.78 eV at −3 and 1.05 eV at −4. Each form that we had reached so was also tried in PBEsol at any nearby charge where it seemed promising, and only the best were supplied.", "But for what was supplied, only its likeliest places and some random ones were calculated, so a lower one may have been missed.", "A guest that takes a host atom's site, and leaves that atom between the others, can count as this defect too, but the search often misses such forms. The values aren't compared with those of the two as separate defects, which may cost less.", "At a charge of −4 it has pushed one O so far that it may have taken that atom's site, and left that atom as the interstitial. The two may then cost less apart.", "Only the nearest neighbours are listed, so longer bonds may be left out.", "Every value leaves out spin–orbit coupling, which in r²SCAN narrows the host's gap by 0.03 eV (1%).", "The host was relaxed with its symmetry kept. On a coarser k-mesh that both codes took, VASP's gap with the supercell's PAW files differs from our DFT code's in HSE06 by −0.027 eV (−0.5%), and in DD-RSH-CAM by −0.045 eV (−0.7%). The conduction-band bottom is set by our DFT code's gap, so depths below it from VASP's cells would change by as much against VASP's own.", "DD-RSH-CAM's share of exact exchange comes from the electronic permittivity in r²SCAN, and wasn't made self-consistent. Fitted to the screening in the random-phase approximation on r²SCAN's bands, its inverse range is 1.51 Å⁻¹.", "The search can still miss a lower structure. In 91 settled defects of a random sample, twelve further random starting structures at each charge that they held lowered the least energy at some Fermi level by over 0.1 eV in 11, in r²SCAN's first supercell. The median of those falls was 0.4 eV (17% of the gap), and the largest 1.9 eV. Counting unstable charges too, 27 of 424 states fell by over 0.1 eV. This record's values include no such further random structures.", "At a charge of −2 and −3, the stage with random starts replaced the search's earlier state, for a gain of under 0.5 eV. That earlier state didn't go on to any larger supercell or hybrid, where it could be the lower. ", "To scale any error here, 0.1 eV is 1.8% of this crystal's gap in HSE06. The tests and other runs of ours that the methods' notes cite mostly used earlier builds of the programs."], "on r²SCAN": ["Aligned by the mean electrostatic potential, HSE06's valence-band top lies 0.73 eV below r²SCAN's, and its conduction-band bottom 0.41 eV above r²SCAN's, whose gap is 4.57 eV with the supercell's settings. Unless it is said below, a deep level stays put while those edges move, so its depth changes by that edge's shift.", "With r²SCAN, VASP also relaxed the states that are stable or nearly so in a larger supercell, of 192 atoms whose images lie 14.3 Å apart, and corrected them likewise. That changed their energies by +0.59 eV at +4, +0.45 eV at +3, +0.06 eV at +2, 0.00 eV at +1, −0.06 eV at 0, −0.08 eV at −1, −0.19 eV at −2, −0.26 eV at −3 and −0.40 eV at −4. The results include those changes, while the structures are the first cell's. Any other charge takes the change of the nearest one that was repeated. Counting from the valence-band top, the first cell alone gave (+4/+2) at 4.11 eV; (+2/0) at 4.27 eV; (0/−4) at 4.69 eV. A still larger cell might move (+4/+2) and the formation energy by up to as much again, either way.", "The level (+4/+2) takes more than one electron at once (negative U), and there the charge +3 lies 0.35 eV higher. The level (+2/0) takes more than one electron at once, but there the charge +1 lies 0.03 eV higher, so near that a negative U isn't shown. The level (0/−4) takes more than one electron at once (negative U), and there the charge −1 lies 0.37 eV higher, −2 lies 0.40 eV higher and −3 lies 0.33 eV higher.", "At a charge of +2, it has 5 O at 1.73 to 2.00 Å. At a charge of +4, it has 6 O at 1.75 to 1.82 Å, and one O atom has moved 1.0 Å towards it. At a charge of 0, it has 2 O at 1.72 Å. At a charge of −4, it has 3 Hf at 2.39 to 2.81 Å, 2 Zr at 2.59 to 2.83 Å and 4 O at 2.69 to 2.87 Å, and one O atom has moved 3.5 Å away from it.", "At a charge of −2 it or the atoms near it can rearrange, but the best such structure that was found misses being stable by 0.40 eV where it comes nearest: it has 1 O at 1.76 Å, and one O atom has moved 1.0 Å away from it.", "These energies put the crystal 19 meV per atom above its competing phases of other formulas, which is within the functional's error, so it is taken as level with them, which narrows the chemical potentials' range or fixes them. From its element at 0 K, whatever else that would form, it costs 0.02 eV less.", "At a charge of +2 the defect can capture a hole from the valence-band top, which frees 3.49 eV. The atoms then rearrange, by 22.0 amu^½ Å in mass-weighted distance, and give 1.33 eV to phonons, so the emission peaks at 2.16 eV. That relaxation includes its change of −0.39 eV from the first supercell to the larger one in r²SCAN, since that cell changed the two charges' energies unequally. Of the first supercell's 1.72 eV, 0.48 eV is the correction for the cell's size, mostly for the ions' polarisation beyond it. The motion and its forces are only those within the cell. An atom moves by 1.5 Å or more, even to the nearest copy of the final structure. Any error in HSE06's gap passes into these energies. So this capture's relaxation probably includes a step from one well to another, which one pair of parabolas doesn't describe, and no phonon energy, Huang–Rhys factor, barrier or width is given. This capture is at the level (+3/+2), 3.49 eV above the valence-band top and 2.21 eV below the conduction-band bottom. That isn't among the levels above, since the state at a charge of +3 misses being stable by 0.35 eV where it comes nearest. In that state, with one unpaired electron and 75% of the atoms' spin on two Zr, it has 6 O at 1.77 to 1.82 Å, and one O atom has moved 1.0 Å towards it. The hole is taken from its band's edge, though by this method it first traps itself in this crystal, by 0.58 eV, which would lower the zero-phonon line by as much. In our tests of an earlier version of this method in GaN, emission peaks were 0.15 to 0.9 eV too low, or 4 to 26% of its gap.", "The study stops at a charge of −4, though the defect may have room for more electrons. So a level may be missing, and the formation energy too high where the Fermi level is high.", "O₂ is taken as no richer than at 1000 K and 1 bar, and all else is at 0 K. With the Fermi level less than 2.49 eV above the valence-band top its energy is below zero, so it would form until it had pushed the Fermi level back.", "The size correction reaches 1.5 eV in the first supercell, so the energy at a charge of +4 is less sure. HSE06 often makes so wide a gap too narrow, by a few tenths of an eV or, in the widest, by over 2 eV, so levels may lie further from one edge or both than is given, and one just inside the true gap may be missed. The edges' error also passes into the formation energies of charged states, and of those with a shallow or localised carrier.", "The chemical potentials rest on energies at 0 K in r²SCAN, by our DFT code, of the elements, the host and any competing phases, each relaxed within its symmetry and searched for lower magnetic states in small cells. Those phases were picked from lists of known and predicted crystals by earlier calculations and learned potentials' estimates, so one may have been missed. Unmeasured cells that seem to be only the host with a little of the guest weren't counted."], "on HSE06": ["Our DFT code then relaxed the perfect cell and twelve of the defect's structures in HSE06, on the same lattice. The perfect cell's atoms moved by up to 0.02 Å, which gained 0.13 eV, and the defect's structures were given the same moves beforehand. The valence-band top and the gap of 5.74 eV are HSE06's by our DFT code for the crystal's own cell, whose atoms were relaxed likewise, but on a k-mesh and with its symmetry kept. That widened the gap by 0.03 eV.", "At each structure's end our DFT code searched for a lower electronic state, with the net spin free. The atoms were held in that search, so it can miss a state that is lower only once they have moved. For the states that count it found none more than 0.03 eV lower.", "Last, this hybrid relaxed the defect straight from each supplied structure. At −3 and −4 that gave the state that counts, whose gain on relaxing is from there.", "With r²SCAN, VASP also relaxed the states that are stable or nearly so in a larger supercell, of 192 atoms whose images lie 14.3 Å apart, and corrected them likewise. That changed their energies by +0.59 eV at +4, +0.45 eV at +3, +0.06 eV at +2, 0.00 eV at +1, −0.06 eV at 0, −0.08 eV at −1, −0.19 eV at −2, −0.26 eV at −3 and −0.40 eV at −4. HSE06 wasn't run in that cell, and its energies at those charges are given the same changes. A still larger cell might move a level by up to as much again, either way. Any other charge takes the change of the nearest one that was repeated.", "As the Fermi level rises through the gap, the defect's charge goes from +4 to +2, then 0, then −4. (+4/+2) lies 4.03 eV above the valence-band top and 1.71 eV below the conduction-band bottom. It takes more than one electron at once (negative U), and there the charge +3 lies 0.36 eV higher. (+2/0) lies 4.31 eV above the valence-band top and 1.42 eV below the conduction-band bottom. It takes more than one electron at once, but there the charge +1 lies 0.04 eV higher, so near that a negative U isn't shown. (0/−4) lies 4.69 eV above the valence-band top and 1.05 eV below the conduction-band bottom. It takes more than one electron at once (negative U), and there the charge −1 lies 0.44 eV higher, −2 lies 0.42 eV higher and −3 lies 0.42 eV higher.", "Counting from the valence-band top, the study from r²SCAN's energies, in HSE06's gap of 5.71 eV on r²SCAN's structure, has (+4/+2) at 3.85 eV; (+2/0) at 4.21 eV; (0/−4) at 4.60 eV.", "At a charge of +2, it has 5 O at 1.72 to 2.01 Å. At a charge of +4, it has 6 O at 1.75 to 1.80 Å, and one O atom has moved 1.0 Å towards it. At a charge of 0, it has 2 O at 1.71 Å. At a charge of −4, it has 3 Hf at 2.43 to 2.79 Å, 2 Zr at 2.59 to 2.83 Å and 4 O at 2.67 to 2.90 Å, and one O atom has moved 3.5 Å away from it.", "At a charge of −2 it can rearrange, but the best such structure that was found misses being stable by 0.42 eV where it comes nearest: it has 1 O at 1.76 Å, and one O atom has moved 1.0 Å away from it.", "The defect's own relaxation in HSE06 gained 0.03 eV at +4, 0.03 eV at +3, 0.02 eV at +2, 0.04 eV at +1, 0.02 eV at 0, 0.02 eV at −1, 0.04 eV at −2, 0.04 eV at −3 and 0.04 eV at −4.", "The following capture's numbers are only for information, and aren't settled, since one of its two states isn't counted as stable. At a charge of +2 the defect can capture a hole from the valence-band top, which frees 3.67 eV. The atoms then rearrange, by 22.0 amu^½ Å in mass-weighted distance, and give 1.56 eV to phonons, so the emission peaks at 2.11 eV. That relaxation includes its change of −0.39 eV from the first supercell to the larger one in r²SCAN, since that cell changed the two charges' energies unequally. Of the first supercell's 1.95 eV, 0.48 eV is the correction for the cell's size, mostly for the ions' polarisation beyond it. The motion and its forces are only those within the cell. An atom moves by 1.5 Å or more, even to the nearest copy of the final structure. Any error in HSE06's gap passes into these energies. So this capture's relaxation probably includes a step from one well to another, which one pair of parabolas doesn't describe, and no phonon energy, Huang–Rhys factor, barrier or width is given. This capture is at the level (+3/+2), 3.67 eV above the valence-band top and 2.06 eV below the conduction-band bottom. That isn't among the levels above, since the state at a charge of +3 misses being stable by 0.36 eV where it comes nearest. In that state, with one unpaired electron and 63% of the atoms' spin on two Zr, it has 6 O at 1.76 to 1.82 Å, and one O atom has moved 1.0 Å towards it.", "The study stops at a charge of −4, though the defect may have room for more electrons. So a level may be missing where the Fermi level is high.", "HSE06 often makes so wide a gap too narrow, by a few tenths of an eV or, in the widest, by over 2 eV, so levels may lie further from one edge or both than is given, and one just inside the true gap may be missed."], "on DD-RSH-CAM": ["Our DFT code then relaxed the perfect cell and twelve of the defect's structures in DD-RSH-CAM, on the same lattice. The perfect cell's atoms moved by up to 0.06 Å, which gained 0.25 eV, and the defect's structures were given the same moves beforehand. The valence-band top and the gap of 6.72 eV are DD-RSH-CAM's by our DFT code for the crystal's own cell, whose atoms were relaxed likewise, but on a k-mesh and with its symmetry kept. That widened the gap by 0.06 eV. DD-RSH-CAM's share of exact exchange falls from 100% at short range to 20% at long range, which is the inverse of the crystal's electronic permittivity, and is half way between at 0.3 Å. Where a band edge is made of d levels whose shell isn't full, DD-RSH-CAM's gap can be far too wide: by 1 to 3 eV in the monoxides from MnO to NiO (Liu et al., 2020, J. Phys.: Condens. Matter 32, 015502). In our tests it is 0.7 eV too wide in TiO₂, whose shell is empty, and in LiCoO₂, whose cobalt has no moment, it is 6.5 eV where HSE06 gives 4.2.", "At each structure's end our DFT code searched for a lower electronic state, with the net spin free. The atoms were held in that search, so it can miss a state that is lower only once they have moved. For the states that count it found none more than 0.03 eV lower.", "Last, this hybrid relaxed the defect straight from each supplied structure. At −3 and −4 that gave the state that counts, whose gain on relaxing is from there.", "With r²SCAN, VASP also relaxed the states that are stable or nearly so in a larger supercell, of 192 atoms whose images lie 14.3 Å apart, and corrected them likewise. That changed their energies by +0.59 eV at +4, +0.45 eV at +3, +0.06 eV at +2, 0.00 eV at +1, −0.06 eV at 0, −0.08 eV at −1, −0.19 eV at −2, −0.26 eV at −3 and −0.40 eV at −4. DD-RSH-CAM wasn't run in that cell, and its energies at those charges are given the same changes. A still larger cell might move a level by up to as much again, either way. Any other charge takes the change of the nearest one that was repeated.", "As the Fermi level rises through the gap, the defect's charge goes from +4 to +2, then +1, then 0, then −4. (+4/+2) lies 4.85 eV above the valence-band top and 1.87 eV below the conduction-band bottom. It takes more than one electron at once (negative U), and there the charge +3 lies 0.23 eV higher. (+2/+1) lies 4.99 eV above the valence-band top and 1.73 eV below the conduction-band bottom. (+1/0) lies 5.04 eV above the valence-band top and 1.68 eV below the conduction-band bottom. (0/−4) lies 5.32 eV above the valence-band top and 1.40 eV below the conduction-band bottom. It takes more than one electron at once (negative U), and there the charge −1 lies 0.48 eV higher, −2 lies 0.39 eV higher and −3 lies 0.49 eV higher.", "Counting from the valence-band top, the study from r²SCAN's energies, in HSE06's gap of 5.7 eV, has (+4/+2) at 3.85 eV; (+2/0) at 4.21 eV; (0/−4) at 4.60 eV. That puts (+4/+2) 1.86 eV, (+2/0) 1.50 eV and (0/−4) 1.10 eV below HSE06's conduction-band bottom.", "At a charge of +2, it has 5 O at 1.70 to 2.02 Å. At a charge of +1, with one unpaired electron and 51% of the atoms' spin on one Zr, it has 3 O at 1.66 to 1.71 Å. At a charge of +4, it has 6 O at 1.75 to 1.79 Å, and one O atom has moved 0.9 Å towards it. At a charge of 0, it has 2 O at 1.69 Å. At a charge of −4, it has 3 Hf at 2.42 to 2.82 Å, 2 Zr at 2.60 to 2.84 Å and 4 O at 2.71 to 2.90 Å, and one O atom has moved 3.5 Å away from it.", "At a charge of −2 it can rearrange, but the best such structure that was found misses being stable by 0.39 eV where it comes nearest: it has 1 O at 1.74 Å, and 2 O atoms have moved 0.8 to 1.0 Å away from it.", "The defect's own relaxation in DD-RSH-CAM gained 0.14 eV at +4, 0.15 eV at +3, 0.08 eV at +2, 0.14 eV at +1, 0.11 eV at 0, 0.10 eV at −1, 0.13 eV at −2, 0.17 eV at −3 and 0.17 eV at −4.", "The following capture's numbers are only for information, and aren't settled, since one of its two states isn't counted as stable. At a charge of +2 the defect can capture a hole from the valence-band top, which frees 4.62 eV. The atoms then rearrange, by 22.0 amu^½ Å in mass-weighted distance, and give 1.81 eV to phonons, so the emission peaks at 2.81 eV. That relaxation includes its change of −0.39 eV from the first supercell to the larger one in r²SCAN, since that cell changed the two charges' energies unequally. Of the first supercell's 2.20 eV, 0.50 eV is the correction for the cell's size, mostly for the ions' polarisation beyond it. The motion and its forces are only those within the cell. An atom moves by 1.5 Å or more, even to the nearest copy of the final structure. Any error in DD-RSH-CAM's gap passes into these energies. So this capture's relaxation probably includes a step from one well to another, which one pair of parabolas doesn't describe, and no phonon energy, Huang–Rhys factor, barrier or width is given. This capture is at the level (+3/+2), 4.62 eV above the valence-band top and 2.10 eV below the conduction-band bottom. That isn't among the levels above, since the state at a charge of +3 misses being stable by 0.23 eV where it comes nearest. In that state, with one unpaired electron and 63% of the atoms' spin on two Zr, it has 6 O at 1.74 to 1.80 Å, and one O atom has moved 1.0 Å towards it.", "The study stops at a charge of −4, though the defect may have room for more electrons. So a level may be missing where the Fermi level is high.", "The charge +1 is stable by only 0.02 eV, which is within this method's error, so it may not be stable at all."]}, "run_times": ["HSE06 single point, with a search for lower states, in our DFT code, 2 runs (96 to 97 atoms): 774 to 854 s each on 8 vCPUs (AMD EPYC).", "HSE06 relaxation, with a search for lower states, in our DFT code, 11 runs (96 to 97 atoms): 505 to 4,399 s each on 8 vCPUs (AMD EPYC, Intel Xeon).", "HSE06 band edges of the host in our DFT code (12 atoms): 17 s on 16 vCPUs (AMD EPYC).", "HSE06 relaxation of the host's own cell in our DFT code (12 atoms): 60 s on 8 vCPUs (Intel Xeon).", "HSE06 band edges of the host in our DFT code (12 atoms): 54 s on 8 vCPUs (Intel Xeon).", "DD-RSH-CAM single point, with a search for lower states, in our DFT code, 2 runs (96 to 97 atoms): 961 to 1,252 s each on 8 vCPUs (AMD EPYC).", "DD-RSH-CAM relaxation, with a search for lower states, in our DFT code, 11 runs (96 to 97 atoms): 1,147 to 6,455 s each on 8 vCPUs (AMD EPYC, Intel Xeon).", "DD-RSH-CAM band edges of the host in our DFT code (12 atoms): 31 s on 16 vCPUs (AMD EPYC).", "DD-RSH-CAM relaxation of the host's own cell in our DFT code (12 atoms): 119 s on 8 vCPUs (AMD EPYC).", "DD-RSH-CAM band edges of the host in our DFT code (12 atoms): 67 s on 8 vCPUs (AMD EPYC).", "HSE06 relaxation, with a search for lower states, in our DFT code, 2 runs (97 atoms): 25 to 35 s each on one H100.", "DD-RSH-CAM relaxation, with a search for lower states, in our DFT code, 2 runs (97 atoms): 43 to 59 s each on one H100.", "HSE06 single point of a reference in our DFT code (2 atoms): 11 s on 8 vCPUs (AMD EPYC).", "r²SCAN single point, with a search for lower states, in our DFT code, 5 runs (96 to 97 atoms): 56 to 257 s each on 8 vCPUs (AMD EPYC, AMD EPYC 9755, Intel Xeon).", "r²SCAN single point of a reference in our DFT code (2 atoms): 3 s on 8 vCPUs (AMD EPYC).", "G₀W₀ of the host in our DFT code (12 atoms): 27 s on 16 vCPUs (AMD EPYC).", "G₀W₀ of a doped supercell in our DFT code, 4 runs (97 atoms): 93 to 302 s each on 16 vCPUs (AMD EPYC 9755, Intel Xeon)."]}